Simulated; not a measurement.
{"series": "on several surfaces: Sn(tBu)(NMe₂)₃ binds at X–H and loses NMe₂ as HNMe₂", "what_changes": "the surface", "about": "These values are gathered from the members' own records, and the series may have further members that aren't given here. A pair of members is compared in the methods that have both. The methods disagree on it if two put it in opposite orders, each by more than any stated margin, and it's otherwise too close to tell if one is within that margin. Signs are counted likewise. A percentage is null where the mean size is within the margin. Agreement between methods doesn't show that they're right.", "quantities": [{"quantity": "the barrier from the lowest earlier minimum on the surface to the saddle, in eV", "methods_and_checks": [{"for": ["Si(100)-(2×1), with one H on each dimer atom"], "about": "Plane-wave PAW DFT on slabs in VASP 6.6.1, with no zero-point terms. A learned potential proposed the structures, r²SCAN+rVV10 converged them, and any other method is a single point on those. This sort of step hasn't been checked against measurements. Where 17 of our saddles' energies from the gas were set against experiments, mostly for small molecules on silicon and metals, r²SCAN+rVV10 was off by 0.38 eV on average (70% of their mean size), and too low in 16. On the same structures the error was 0.30 eV (55%) in rev-vdW-DF2, 0.28 eV (51%) in RPBE. These checks, and any counts of repeated searches, are from calculations in our DFT code, another code. On our DFT code's structures for 81 cases, VASP's barriers and energies differed from that code's by a mean 0.016 eV in r²SCAN+rVV10 (1.4% of their mean size), by 0.009 eV or less in HSE06-D3(BJ) and RPBE (under 1%), and by 0.031 eV in rev-vdW-DF2 (3%). In the 38 quickest of 64 cases that were repeated whole, r²SCAN+rVV10's values differed by a median 0.013 eV (1%). But three of those searches ended with another path or site, and had values up to fourfold, or 1.5 eV, apart. RPBE has no dispersion term, so can put a state that dispersion binds, as it does a large adsorbed molecule, far too high. The methods' agreement is therefore also counted without it."}, {"for": ["amorphous InGaZnO₄ with 6.9 OH per nm²", "hydroxylated monoclinic HfO₂(-111), with 2.3 terminal OH and 2.3 bridging OH per nm²", "hydroxylated α-Al₂O₃(0001), with 15.3 bridging OH per nm²"], "about": "Plane-wave PAW DFT on slabs in VASP 6.6.1, with no zero-point terms. A learned potential proposed the structures, r²SCAN+rVV10 converged them, and any other method is a single point on those. This sort of step missed our check against measurements. Against 4 measured apparent activation energies, of silanes with silica's OH and of water with Al–CH₃, with zero-point terms added, r²SCAN+rVV10 was off by 0.27 eV on average (31% of their mean size), and too low in 2. On the same structures the error was 0.26 eV (30%) in HSE06-D3(BJ), 0.28 eV (33%) in rev-vdW-DF2, 0.48 eV (56%) in RPBE. Of 5 differences over 0.3 eV between those cases, r²SCAN+rVV10 had the right sign in 3, and was off by 0.45 eV (55%) on average. One reference was measured in supercritical CO₂, and one is our slope through two measured rates. No barrier of a metal precursor, or on a nitride, was checked. As a rough test of energies, one molecule's ligand exchanges in r²SCAN+rVV10 released this share of a whole cycle's measured heat, which includes the film's condensation: 72% for Al₂O₃. These checks, and any counts of repeated searches, are from calculations in our DFT code, another code. On our DFT code's structures for 81 cases, VASP's barriers and energies differed from that code's by a mean 0.016 eV in r²SCAN+rVV10 (1.4% of their mean size), by 0.009 eV or less in HSE06-D3(BJ) and RPBE (under 1%), and by 0.031 eV in rev-vdW-DF2 (3%). In the 38 quickest of 64 cases that were repeated whole, r²SCAN+rVV10's values differed by a median 0.013 eV (1%). But three of those searches ended with another path or site, and had values up to fourfold, or 1.5 eV, apart. RPBE has no dispersion term, so can put a state that dispersion binds, as it does a large adsorbed molecule, far too high. The methods' agreement is therefore also counted without it."}, {"for": ["β-Si₃N₄(0001) with 6.0 NH₂ and 6.0 NH per nm²"], "about": "Plane-wave PAW DFT on slabs in VASP 6.6.1, with no zero-point terms. A learned potential proposed the structures, r²SCAN+rVV10 converged them, and any other method is a single point on those. This sort of step missed our check against measurements. Against 4 measured apparent activation energies, of silanes with silica's OH and of water with Al–CH₃, with zero-point terms added, r²SCAN+rVV10 was off by 0.27 eV on average (31% of their mean size), and too low in 2. On the same structures the error was 0.26 eV (30%) in HSE06-D3(BJ), 0.28 eV (33%) in rev-vdW-DF2, 0.48 eV (56%) in RPBE. Of 5 differences over 0.3 eV between those cases, r²SCAN+rVV10 had the right sign in 3, and was off by 0.45 eV (55%) on average. One reference was measured in supercritical CO₂, and one is our slope through two measured rates. No barrier of a metal precursor, or on a nitride, was checked. As a rough test of energies, one molecule's ligand exchanges in r²SCAN+rVV10 released this share of a whole cycle's measured heat, which includes the film's condensation: 72% for Al₂O₃. These checks, and any counts of repeated searches, are from calculations in our DFT code, another code. On our DFT code's structures for 81 cases, VASP's barriers and energies differed from that code's by a mean 0.016 eV in r²SCAN+rVV10 (1.4% of their mean size), by 0.009 eV or less in HSE06-D3(BJ) and RPBE (under 1%), and by 0.031 eV in rev-vdW-DF2 (3%). In the 38 quickest of 64 cases that were repeated whole, r²SCAN+rVV10's values differed by a median 0.013 eV (1%). But three of those searches ended with another path or site, and had values up to fourfold, or 1.5 eV, apart. RPBE has no dispersion term, so can put a state that dispersion binds, as it does a large adsorbed molecule, far too high. The methods' agreement is therefore also counted without it. A value “on a cluster” is a hybrid's on the slab, corrected to the named method on a cluster that is cut from it, and so isn't independent of that hybrid's."}], "members": [{"member": "Si(100)-(2×1), with one H on each dimer atom", "note": "Its own record lists a doubt. Its saddle is very loose, or another motion's.", "r²SCAN+rVV10": 0.43, "HSE06-D3(BJ)": 0.34, "rev-vdW-DF2": 0.37, "RPBE": 0.66}, {"member": "amorphous InGaZnO₄ with 6.9 OH per nm²", "note": "Its own record lists a doubt. It lies at whichever site of one amorphous patch its own search chose, so a difference from another member can be that of their sites.", "r²SCAN+rVV10": 0.42, "HSE06-D3(BJ)": 0.36, "rev-vdW-DF2": 0.39, "RPBE": 0.51}, {"member": "hydroxylated monoclinic HfO₂(-111), with 2.3 terminal OH and 2.3 bridging OH per nm²", "note": "Its own record lists a doubt. DFT also found a path with no barrier, whose end or products lie higher.", "r²SCAN+rVV10": 0.0, "HSE06-D3(BJ)": 0.01, "rev-vdW-DF2": -0.01, "RPBE": -0.02}, {"member": "hydroxylated α-Al₂O₃(0001), with 15.3 bridging OH per nm²", "note": "Its own record lists a doubt.", "r²SCAN+rVV10": 0.9, "HSE06-D3(BJ)": 0.98, "rev-vdW-DF2": 0.82, "RPBE": 1.38}, {"member": "β-Si₃N₄(0001) with 6.0 NH₂ and 6.0 NH per nm²", "note": "Its own record lists a doubt.", "r²SCAN+rVV10": 1.22, "HSE06-D3(BJ)": 1.32, "rev-vdW-DF2": 1.26, "RPBE": 1.98, "ωB97M-V on a cluster": 1.36}], "agreement": {"margin": 0.03, "all methods but RPBE and ωB97M-V on a cluster": {"on_each_member's_sign": {"agree": 4, "disagree": 0, "too_close_to_tell": 1}, "on_each_pair's_order": {"agree": 9, "disagree": 0, "too_close_to_tell": 1}}, "all methods": {"on_each_member's_sign": {"agree": 4, "disagree": 0, "too_close_to_tell": 1}, "on_each_pair's_order": {"agree": 9, "disagree": 0, "too_close_to_tell": 1}}, "HSE06-D3(BJ) against r²SCAN+rVV10": {"on_each_member's_sign": {"agree": 4, "disagree": 0, "too_close_to_tell": 1}, "on_each_pair's_order": {"agree": 9, "disagree": 0, "too_close_to_tell": 1}, "mean_difference": 0.008, "mean_absolute_difference_as_percent_of_the_mean_size": 11.4, "mean_absolute_difference_in_changes_between_members_as_percent_of_their_mean_size": 17.8}, "rev-vdW-DF2 against r²SCAN+rVV10": {"on_each_member's_sign": {"agree": 4, "disagree": 0, "too_close_to_tell": 1}, "on_each_pair's_order": {"agree": 9, "disagree": 0, "too_close_to_tell": 1}, "mean_difference": -0.028, "mean_absolute_difference_as_percent_of_the_mean_size": 7.4, "mean_absolute_difference_in_changes_between_members_as_percent_of_their_mean_size": 9.9}, "RPBE against r²SCAN+rVV10": {"on_each_member's_sign": {"agree": 4, "disagree": 0, "too_close_to_tell": 1}, "on_each_pair's_order": {"agree": 9, "disagree": 0, "too_close_to_tell": 1}, "mean_difference": 0.308, "mean_absolute_difference_as_percent_of_the_mean_size": 53.2, "mean_absolute_difference_in_changes_between_members_as_percent_of_their_mean_size": 66.8}}}, {"quantity": "the largest rise on the whole way from the reactants to the products, any desorption included, in eV", "methods_and_checks": [{"for": ["Si(100)-(2×1), with one H on each dimer atom"], "about": "Plane-wave PAW DFT on slabs in VASP 6.6.1, with no zero-point terms. A learned potential proposed the structures, r²SCAN+rVV10 converged them, and any other method is a single point on those. This sort of step hasn't been checked against measurements. Where 17 of our saddles' energies from the gas were set against experiments, mostly for small molecules on silicon and metals, r²SCAN+rVV10 was off by 0.38 eV on average (70% of their mean size), and too low in 16. On the same structures the error was 0.30 eV (55%) in rev-vdW-DF2, 0.28 eV (51%) in RPBE. These checks, and any counts of repeated searches, are from calculations in our DFT code, another code. On our DFT code's structures for 81 cases, VASP's barriers and energies differed from that code's by a mean 0.016 eV in r²SCAN+rVV10 (1.4% of their mean size), by 0.009 eV or less in HSE06-D3(BJ) and RPBE (under 1%), and by 0.031 eV in rev-vdW-DF2 (3%). In the 38 quickest of 64 cases that were repeated whole, r²SCAN+rVV10's values differed by a median 0.013 eV (1%). But three of those searches ended with another path or site, and had values up to fourfold, or 1.5 eV, apart. RPBE has no dispersion term, so can put a state that dispersion binds, as it does a large adsorbed molecule, far too high. The methods' agreement is therefore also counted without it."}, {"for": ["amorphous InGaZnO₄ with 6.9 OH per nm²", "hydroxylated monoclinic HfO₂(-111), with 2.3 terminal OH and 2.3 bridging OH per nm²", "hydroxylated α-Al₂O₃(0001), with 15.3 bridging OH per nm²"], "about": "Plane-wave PAW DFT on slabs in VASP 6.6.1, with no zero-point terms. A learned potential proposed the structures, r²SCAN+rVV10 converged them, and any other method is a single point on those. This sort of step missed our check against measurements. Against 4 measured apparent activation energies, of silanes with silica's OH and of water with Al–CH₃, with zero-point terms added, r²SCAN+rVV10 was off by 0.27 eV on average (31% of their mean size), and too low in 2. On the same structures the error was 0.26 eV (30%) in HSE06-D3(BJ), 0.28 eV (33%) in rev-vdW-DF2, 0.48 eV (56%) in RPBE. Of 5 differences over 0.3 eV between those cases, r²SCAN+rVV10 had the right sign in 3, and was off by 0.45 eV (55%) on average. One reference was measured in supercritical CO₂, and one is our slope through two measured rates. No barrier of a metal precursor, or on a nitride, was checked. As a rough test of energies, one molecule's ligand exchanges in r²SCAN+rVV10 released this share of a whole cycle's measured heat, which includes the film's condensation: 72% for Al₂O₃. These checks, and any counts of repeated searches, are from calculations in our DFT code, another code. On our DFT code's structures for 81 cases, VASP's barriers and energies differed from that code's by a mean 0.016 eV in r²SCAN+rVV10 (1.4% of their mean size), by 0.009 eV or less in HSE06-D3(BJ) and RPBE (under 1%), and by 0.031 eV in rev-vdW-DF2 (3%). In the 38 quickest of 64 cases that were repeated whole, r²SCAN+rVV10's values differed by a median 0.013 eV (1%). But three of those searches ended with another path or site, and had values up to fourfold, or 1.5 eV, apart. RPBE has no dispersion term, so can put a state that dispersion binds, as it does a large adsorbed molecule, far too high. The methods' agreement is therefore also counted without it."}, {"for": ["β-Si₃N₄(0001) with 6.0 NH₂ and 6.0 NH per nm²"], "about": "Plane-wave PAW DFT on slabs in VASP 6.6.1, with no zero-point terms. A learned potential proposed the structures, r²SCAN+rVV10 converged them, and any other method is a single point on those. This sort of step missed our check against measurements. Against 4 measured apparent activation energies, of silanes with silica's OH and of water with Al–CH₃, with zero-point terms added, r²SCAN+rVV10 was off by 0.27 eV on average (31% of their mean size), and too low in 2. On the same structures the error was 0.26 eV (30%) in HSE06-D3(BJ), 0.28 eV (33%) in rev-vdW-DF2, 0.48 eV (56%) in RPBE. Of 5 differences over 0.3 eV between those cases, r²SCAN+rVV10 had the right sign in 3, and was off by 0.45 eV (55%) on average. One reference was measured in supercritical CO₂, and one is our slope through two measured rates. No barrier of a metal precursor, or on a nitride, was checked. As a rough test of energies, one molecule's ligand exchanges in r²SCAN+rVV10 released this share of a whole cycle's measured heat, which includes the film's condensation: 72% for Al₂O₃. These checks, and any counts of repeated searches, are from calculations in our DFT code, another code. On our DFT code's structures for 81 cases, VASP's barriers and energies differed from that code's by a mean 0.016 eV in r²SCAN+rVV10 (1.4% of their mean size), by 0.009 eV or less in HSE06-D3(BJ) and RPBE (under 1%), and by 0.031 eV in rev-vdW-DF2 (3%). In the 38 quickest of 64 cases that were repeated whole, r²SCAN+rVV10's values differed by a median 0.013 eV (1%). But three of those searches ended with another path or site, and had values up to fourfold, or 1.5 eV, apart. RPBE has no dispersion term, so can put a state that dispersion binds, as it does a large adsorbed molecule, far too high. The methods' agreement is therefore also counted without it. A value “on a cluster” is a hybrid's on the slab, corrected to the named method on a cluster that is cut from it, and so isn't independent of that hybrid's."}], "members": [{"member": "Si(100)-(2×1), with one H on each dimer atom", "note": "Its own record lists a doubt. Its saddle is very loose, or another motion's.", "r²SCAN+rVV10": 0.43, "HSE06-D3(BJ)": 0.34, "rev-vdW-DF2": 0.37, "RPBE": 1.42}, {"member": "amorphous InGaZnO₄ with 6.9 OH per nm²", "note": "Its own record lists a doubt. It lies at whichever site of one amorphous patch its own search chose, so a difference from another member can be that of their sites.", "r²SCAN+rVV10": 0.58, "HSE06-D3(BJ)": 0.61, "rev-vdW-DF2": 0.57, "RPBE": 1.06}, {"member": "hydroxylated monoclinic HfO₂(-111), with 2.3 terminal OH and 2.3 bridging OH per nm²", "note": "Its own record lists a doubt. DFT also found a path with no barrier, whose end or products lie higher.", "r²SCAN+rVV10": 0.46, "HSE06-D3(BJ)": 0.43, "rev-vdW-DF2": 0.34, "RPBE": 1.64}, {"member": "hydroxylated α-Al₂O₃(0001), with 15.3 bridging OH per nm²", "note": "Its own record lists a doubt.", "r²SCAN+rVV10": 0.9, "HSE06-D3(BJ)": 0.98, "rev-vdW-DF2": 0.82, "RPBE": 2.19}, {"member": "β-Si₃N₄(0001) with 6.0 NH₂ and 6.0 NH per nm²", "note": "Its own record lists a doubt.", "r²SCAN+rVV10": 1.22, "HSE06-D3(BJ)": 1.32, "rev-vdW-DF2": 1.26, "RPBE": 2.41, "ωB97M-V on a cluster": 1.36}], "agreement": {"margin": 0.03, "all methods but RPBE and ωB97M-V on a cluster": {"on_each_member's_sign": {"agree": 5, "disagree": 0}, "on_each_pair's_order": {"agree": 9, "disagree": 0, "too_close_to_tell": 1}}, "all methods": {"on_each_member's_sign": {"agree": 5, "disagree": 0}, "on_each_pair's_order": {"agree": 7, "disagree": 2, "too_close_to_tell": 1}}, "HSE06-D3(BJ) against r²SCAN+rVV10": {"on_each_member's_sign": {"agree": 5, "disagree": 0}, "on_each_pair's_order": {"agree": 9, "disagree": 0, "too_close_to_tell": 1}, "mean_difference": 0.018, "mean_absolute_difference_as_percent_of_the_mean_size": 9.2, "mean_absolute_difference_in_changes_between_members_as_percent_of_their_mean_size": 24.3}, "rev-vdW-DF2 against r²SCAN+rVV10": {"on_each_member's_sign": {"agree": 5, "disagree": 0}, "on_each_pair's_order": {"agree": 9, "disagree": 0, "too_close_to_tell": 1}, "mean_difference": -0.046, "mean_absolute_difference_as_percent_of_the_mean_size": 8.6, "mean_absolute_difference_in_changes_between_members_as_percent_of_their_mean_size": 19.3}, "RPBE against r²SCAN+rVV10": {"on_each_member's_sign": {"agree": 5, "disagree": 0}, "on_each_pair's_order": {"agree": 7, "disagree": 2, "too_close_to_tell": 1}, "mean_difference": 1.03, "mean_absolute_difference_as_percent_of_the_mean_size": 142.9, "mean_absolute_difference_in_changes_between_members_as_percent_of_their_mean_size": 90.1}}}, {"quantity": "the saddle's energy from the gas, in eV", "methods_and_checks": [{"for": ["Si(100)-(2×1), with one H on each dimer atom"], "about": "Plane-wave PAW DFT on slabs in VASP 6.6.1, with no zero-point terms. A learned potential proposed the structures, r²SCAN+rVV10 converged them, and any other method is a single point on those. This sort of step hasn't been checked against measurements. Where 17 of our saddles' energies from the gas were set against experiments, mostly for small molecules on silicon and metals, r²SCAN+rVV10 was off by 0.38 eV on average (70% of their mean size), and too low in 16. On the same structures the error was 0.30 eV (55%) in rev-vdW-DF2, 0.28 eV (51%) in RPBE. These checks, and any counts of repeated searches, are from calculations in our DFT code, another code. On our DFT code's structures for 81 cases, VASP's barriers and energies differed from that code's by a mean 0.016 eV in r²SCAN+rVV10 (1.4% of their mean size), by 0.009 eV or less in HSE06-D3(BJ) and RPBE (under 1%), and by 0.031 eV in rev-vdW-DF2 (3%). In the 38 quickest of 64 cases that were repeated whole, r²SCAN+rVV10's values differed by a median 0.013 eV (1%). But three of those searches ended with another path or site, and had values up to fourfold, or 1.5 eV, apart. RPBE has no dispersion term, so can put a state that dispersion binds, as it does a large adsorbed molecule, far too high. The methods' agreement is therefore also counted without it."}, {"for": ["amorphous InGaZnO₄ with 6.9 OH per nm²", "hydroxylated monoclinic HfO₂(-111), with 2.3 terminal OH and 2.3 bridging OH per nm²", "hydroxylated α-Al₂O₃(0001), with 15.3 bridging OH per nm²"], "about": "Plane-wave PAW DFT on slabs in VASP 6.6.1, with no zero-point terms. A learned potential proposed the structures, r²SCAN+rVV10 converged them, and any other method is a single point on those. This sort of step missed our check against measurements. Against 4 measured apparent activation energies, of silanes with silica's OH and of water with Al–CH₃, with zero-point terms added, r²SCAN+rVV10 was off by 0.27 eV on average (31% of their mean size), and too low in 2. On the same structures the error was 0.26 eV (30%) in HSE06-D3(BJ), 0.28 eV (33%) in rev-vdW-DF2, 0.48 eV (56%) in RPBE. Of 5 differences over 0.3 eV between those cases, r²SCAN+rVV10 had the right sign in 3, and was off by 0.45 eV (55%) on average. One reference was measured in supercritical CO₂, and one is our slope through two measured rates. No barrier of a metal precursor, or on a nitride, was checked. As a rough test of energies, one molecule's ligand exchanges in r²SCAN+rVV10 released this share of a whole cycle's measured heat, which includes the film's condensation: 72% for Al₂O₃. These checks, and any counts of repeated searches, are from calculations in our DFT code, another code. On our DFT code's structures for 81 cases, VASP's barriers and energies differed from that code's by a mean 0.016 eV in r²SCAN+rVV10 (1.4% of their mean size), by 0.009 eV or less in HSE06-D3(BJ) and RPBE (under 1%), and by 0.031 eV in rev-vdW-DF2 (3%). In the 38 quickest of 64 cases that were repeated whole, r²SCAN+rVV10's values differed by a median 0.013 eV (1%). But three of those searches ended with another path or site, and had values up to fourfold, or 1.5 eV, apart. RPBE has no dispersion term, so can put a state that dispersion binds, as it does a large adsorbed molecule, far too high. The methods' agreement is therefore also counted without it."}, {"for": ["β-Si₃N₄(0001) with 6.0 NH₂ and 6.0 NH per nm²"], "about": "Plane-wave PAW DFT on slabs in VASP 6.6.1, with no zero-point terms. A learned potential proposed the structures, r²SCAN+rVV10 converged them, and any other method is a single point on those. This sort of step missed our check against measurements. Against 4 measured apparent activation energies, of silanes with silica's OH and of water with Al–CH₃, with zero-point terms added, r²SCAN+rVV10 was off by 0.27 eV on average (31% of their mean size), and too low in 2. On the same structures the error was 0.26 eV (30%) in HSE06-D3(BJ), 0.28 eV (33%) in rev-vdW-DF2, 0.48 eV (56%) in RPBE. Of 5 differences over 0.3 eV between those cases, r²SCAN+rVV10 had the right sign in 3, and was off by 0.45 eV (55%) on average. One reference was measured in supercritical CO₂, and one is our slope through two measured rates. No barrier of a metal precursor, or on a nitride, was checked. As a rough test of energies, one molecule's ligand exchanges in r²SCAN+rVV10 released this share of a whole cycle's measured heat, which includes the film's condensation: 72% for Al₂O₃. These checks, and any counts of repeated searches, are from calculations in our DFT code, another code. On our DFT code's structures for 81 cases, VASP's barriers and energies differed from that code's by a mean 0.016 eV in r²SCAN+rVV10 (1.4% of their mean size), by 0.009 eV or less in HSE06-D3(BJ) and RPBE (under 1%), and by 0.031 eV in rev-vdW-DF2 (3%). In the 38 quickest of 64 cases that were repeated whole, r²SCAN+rVV10's values differed by a median 0.013 eV (1%). But three of those searches ended with another path or site, and had values up to fourfold, or 1.5 eV, apart. RPBE has no dispersion term, so can put a state that dispersion binds, as it does a large adsorbed molecule, far too high. The methods' agreement is therefore also counted without it. A value “on a cluster” is a hybrid's on the slab, corrected to the named method on a cluster that is cut from it, and so isn't independent of that hybrid's."}], "members": [{"member": "Si(100)-(2×1), with one H on each dimer atom", "note": "Its own record lists a doubt. Its saddle is very loose, or another motion's.", "r²SCAN+rVV10": -0.25, "HSE06-D3(BJ)": -0.43, "rev-vdW-DF2": -0.32, "RPBE": 1.05}, {"member": "amorphous InGaZnO₄ with 6.9 OH per nm²", "note": "Its own record lists a doubt. It lies at whichever site of one amorphous patch its own search chose, so a difference from another member can be that of their sites.", "r²SCAN+rVV10": -1.56, "HSE06-D3(BJ)": -1.41, "rev-vdW-DF2": -1.31, "RPBE": 1.06}, {"member": "hydroxylated monoclinic HfO₂(-111), with 2.3 terminal OH and 2.3 bridging OH per nm²", "note": "Its own record lists a doubt. DFT also found a path with no barrier, whose end or products lie higher.", "r²SCAN+rVV10": -1.95, "HSE06-D3(BJ)": -1.84, "rev-vdW-DF2": -1.49, "RPBE": 1.62}, {"member": "hydroxylated α-Al₂O₃(0001), with 15.3 bridging OH per nm²", "note": "Its own record lists a doubt.", "r²SCAN+rVV10": -0.27, "HSE06-D3(BJ)": -0.24, "rev-vdW-DF2": -0.2, "RPBE": 2.19}, {"member": "β-Si₃N₄(0001) with 6.0 NH₂ and 6.0 NH per nm²", "note": "Its own record lists a doubt.", "r²SCAN+rVV10": 0.2, "HSE06-D3(BJ)": 0.27, "rev-vdW-DF2": 0.34, "RPBE": 2.41, "ωB97M-V on a cluster": 0.36}], "agreement": {"margin": 0.03, "all methods but RPBE and ωB97M-V on a cluster": {"on_each_member's_sign": {"agree": 5, "disagree": 0}, "on_each_pair's_order": {"agree": 9, "disagree": 0, "too_close_to_tell": 1}}, "all methods": {"on_each_member's_sign": {"agree": 1, "disagree": 4}, "on_each_pair's_order": {"agree": 6, "disagree": 2, "too_close_to_tell": 2}}, "HSE06-D3(BJ) against r²SCAN+rVV10": {"on_each_member's_sign": {"agree": 5, "disagree": 0}, "on_each_pair's_order": {"agree": 9, "disagree": 0, "too_close_to_tell": 1}, "mean_difference": 0.036, "mean_absolute_difference_as_percent_of_the_mean_size": 12.8, "mean_absolute_difference_in_changes_between_members_as_percent_of_their_mean_size": 13.2}, "rev-vdW-DF2 against r²SCAN+rVV10": {"on_each_member's_sign": {"agree": 5, "disagree": 0}, "on_each_pair's_order": {"agree": 9, "disagree": 0, "too_close_to_tell": 1}, "mean_difference": 0.17, "mean_absolute_difference_as_percent_of_the_mean_size": 23.4, "mean_absolute_difference_in_changes_between_members_as_percent_of_their_mean_size": 22.1}, "RPBE against r²SCAN+rVV10": {"on_each_member's_sign": {"agree": 1, "disagree": 4}, "on_each_pair's_order": {"agree": 6, "disagree": 2, "too_close_to_tell": 2}, "mean_difference": 2.43, "mean_absolute_difference_as_percent_of_the_mean_size": 287.5, "mean_absolute_difference_in_changes_between_members_as_percent_of_their_mean_size": 88.2}}}, {"quantity": "the adsorption energy, in eV", "methods_and_checks": [{"for": ["Si(100)-(2×1), with one H on each dimer atom"], "about": "Plane-wave PAW DFT on slabs in VASP 6.6.1, with no zero-point terms. A learned potential proposed the structures, r²SCAN+rVV10 converged them, and any other method is a single point on those. This sort of step hasn't been checked against measurements. Where 17 of our saddles' energies from the gas were set against experiments, mostly for small molecules on silicon and metals, r²SCAN+rVV10 was off by 0.38 eV on average (70% of their mean size), and too low in 16. On the same structures the error was 0.30 eV (55%) in rev-vdW-DF2, 0.28 eV (51%) in RPBE. These checks, and any counts of repeated searches, are from calculations in our DFT code, another code. On our DFT code's structures for 81 cases, VASP's barriers and energies differed from that code's by a mean 0.016 eV in r²SCAN+rVV10 (1.4% of their mean size), by 0.009 eV or less in HSE06-D3(BJ) and RPBE (under 1%), and by 0.031 eV in rev-vdW-DF2 (3%). In the 38 quickest of 64 cases that were repeated whole, r²SCAN+rVV10's values differed by a median 0.013 eV (1%). But three of those searches ended with another path or site, and had values up to fourfold, or 1.5 eV, apart. RPBE has no dispersion term, so can put a state that dispersion binds, as it does a large adsorbed molecule, far too high. The methods' agreement is therefore also counted without it."}, {"for": ["amorphous InGaZnO₄ with 6.9 OH per nm²", "hydroxylated monoclinic HfO₂(-111), with 2.3 terminal OH and 2.3 bridging OH per nm²", "hydroxylated α-Al₂O₃(0001), with 15.3 bridging OH per nm²"], "about": "Plane-wave PAW DFT on slabs in VASP 6.6.1, with no zero-point terms. A learned potential proposed the structures, r²SCAN+rVV10 converged them, and any other method is a single point on those. This sort of step missed our check against measurements. Against 4 measured apparent activation energies, of silanes with silica's OH and of water with Al–CH₃, with zero-point terms added, r²SCAN+rVV10 was off by 0.27 eV on average (31% of their mean size), and too low in 2. On the same structures the error was 0.26 eV (30%) in HSE06-D3(BJ), 0.28 eV (33%) in rev-vdW-DF2, 0.48 eV (56%) in RPBE. Of 5 differences over 0.3 eV between those cases, r²SCAN+rVV10 had the right sign in 3, and was off by 0.45 eV (55%) on average. One reference was measured in supercritical CO₂, and one is our slope through two measured rates. No barrier of a metal precursor, or on a nitride, was checked. As a rough test of energies, one molecule's ligand exchanges in r²SCAN+rVV10 released this share of a whole cycle's measured heat, which includes the film's condensation: 72% for Al₂O₃. These checks, and any counts of repeated searches, are from calculations in our DFT code, another code. On our DFT code's structures for 81 cases, VASP's barriers and energies differed from that code's by a mean 0.016 eV in r²SCAN+rVV10 (1.4% of their mean size), by 0.009 eV or less in HSE06-D3(BJ) and RPBE (under 1%), and by 0.031 eV in rev-vdW-DF2 (3%). In the 38 quickest of 64 cases that were repeated whole, r²SCAN+rVV10's values differed by a median 0.013 eV (1%). But three of those searches ended with another path or site, and had values up to fourfold, or 1.5 eV, apart. RPBE has no dispersion term, so can put a state that dispersion binds, as it does a large adsorbed molecule, far too high. The methods' agreement is therefore also counted without it."}, {"for": ["β-Si₃N₄(0001) with 6.0 NH₂ and 6.0 NH per nm²"], "about": "Plane-wave PAW DFT on slabs in VASP 6.6.1, with no zero-point terms. A learned potential proposed the structures, r²SCAN+rVV10 converged them, and any other method is a single point on those. This sort of step missed our check against measurements. Against 4 measured apparent activation energies, of silanes with silica's OH and of water with Al–CH₃, with zero-point terms added, r²SCAN+rVV10 was off by 0.27 eV on average (31% of their mean size), and too low in 2. On the same structures the error was 0.26 eV (30%) in HSE06-D3(BJ), 0.28 eV (33%) in rev-vdW-DF2, 0.48 eV (56%) in RPBE. Of 5 differences over 0.3 eV between those cases, r²SCAN+rVV10 had the right sign in 3, and was off by 0.45 eV (55%) on average. One reference was measured in supercritical CO₂, and one is our slope through two measured rates. No barrier of a metal precursor, or on a nitride, was checked. As a rough test of energies, one molecule's ligand exchanges in r²SCAN+rVV10 released this share of a whole cycle's measured heat, which includes the film's condensation: 72% for Al₂O₃. These checks, and any counts of repeated searches, are from calculations in our DFT code, another code. On our DFT code's structures for 81 cases, VASP's barriers and energies differed from that code's by a mean 0.016 eV in r²SCAN+rVV10 (1.4% of their mean size), by 0.009 eV or less in HSE06-D3(BJ) and RPBE (under 1%), and by 0.031 eV in rev-vdW-DF2 (3%). In the 38 quickest of 64 cases that were repeated whole, r²SCAN+rVV10's values differed by a median 0.013 eV (1%). But three of those searches ended with another path or site, and had values up to fourfold, or 1.5 eV, apart. RPBE has no dispersion term, so can put a state that dispersion binds, as it does a large adsorbed molecule, far too high. The methods' agreement is therefore also counted without it. A value “on a cluster” is a hybrid's on the slab, corrected to the named method on a cluster that is cut from it, and so isn't independent of that hybrid's."}], "members": [{"member": "Si(100)-(2×1), with one H on each dimer atom", "note": "Its own record lists a doubt.", "r²SCAN+rVV10": -0.68, "HSE06-D3(BJ)": -0.78, "rev-vdW-DF2": -0.69, "RPBE": 0.39}, {"member": "amorphous InGaZnO₄ with 6.9 OH per nm²", "note": "Its own record lists a doubt. It lies at whichever site of one amorphous patch its own search chose, so a difference from another member can be that of their sites.", "r²SCAN+rVV10": -1.98, "HSE06-D3(BJ)": -1.77, "rev-vdW-DF2": -1.7, "RPBE": 0.55}, {"member": "hydroxylated monoclinic HfO₂(-111), with 2.3 terminal OH and 2.3 bridging OH per nm²", "note": "Its own record lists a doubt.", "r²SCAN+rVV10": -1.95, "HSE06-D3(BJ)": -1.85, "rev-vdW-DF2": -1.48, "RPBE": 1.64}, {"member": "hydroxylated α-Al₂O₃(0001), with 15.3 bridging OH per nm²", "note": "Its own record lists a doubt.", "r²SCAN+rVV10": -1.17, "HSE06-D3(BJ)": -1.22, "rev-vdW-DF2": -1.03, "RPBE": 0.81}, {"member": "β-Si₃N₄(0001) with 6.0 NH₂ and 6.0 NH per nm²", "note": "Its own record lists a doubt.", "r²SCAN+rVV10": -1.03, "HSE06-D3(BJ)": -1.04, "rev-vdW-DF2": -0.92, "RPBE": 0.43, "ωB97M-V on a cluster": -1.01}], "agreement": {"margin": 0.03, "all methods but RPBE and ωB97M-V on a cluster": {"on_each_member's_sign": {"agree": 5, "disagree": 0}, "on_each_pair's_order": {"agree": 9, "disagree": 1}}, "all methods": {"on_each_member's_sign": {"agree": 0, "disagree": 5}, "on_each_pair's_order": {"agree": 1, "disagree": 9}}, "HSE06-D3(BJ) against r²SCAN+rVV10": {"on_each_member's_sign": {"agree": 5, "disagree": 0}, "on_each_pair's_order": {"agree": 9, "disagree": 0, "too_close_to_tell": 1}, "mean_difference": 0.03, "mean_absolute_difference_as_percent_of_the_mean_size": 6.9, "mean_absolute_difference_in_changes_between_members_as_percent_of_their_mean_size": 21.9}, "rev-vdW-DF2 against r²SCAN+rVV10": {"on_each_member's_sign": {"agree": 5, "disagree": 0}, "on_each_pair's_order": {"agree": 9, "disagree": 0, "too_close_to_tell": 1}, "mean_difference": 0.198, "mean_absolute_difference_as_percent_of_the_mean_size": 14.8, "mean_absolute_difference_in_changes_between_members_as_percent_of_their_mean_size": 32.1}, "RPBE against r²SCAN+rVV10": {"on_each_member's_sign": {"agree": 0, "disagree": 5}, "on_each_pair's_order": {"agree": 1, "disagree": 8, "too_close_to_tell": 1}, "mean_difference": 2.13, "mean_absolute_difference_as_percent_of_the_mean_size": 156.1, "mean_absolute_difference_in_changes_between_members_as_percent_of_their_mean_size": 173.6}}}, {"quantity": "the reaction energy, in eV", "methods_and_checks": [{"for": ["Si(100)-(2×1), with one H on each dimer atom"], "about": "Plane-wave PAW DFT on slabs in VASP 6.6.1, with no zero-point terms. A learned potential proposed the structures, r²SCAN+rVV10 converged them, and any other method is a single point on those. This sort of step hasn't been checked against measurements. Where 17 of our saddles' energies from the gas were set against experiments, mostly for small molecules on silicon and metals, r²SCAN+rVV10 was off by 0.38 eV on average (70% of their mean size), and too low in 16. On the same structures the error was 0.30 eV (55%) in rev-vdW-DF2, 0.28 eV (51%) in RPBE. These checks, and any counts of repeated searches, are from calculations in our DFT code, another code. On our DFT code's structures for 81 cases, VASP's barriers and energies differed from that code's by a mean 0.016 eV in r²SCAN+rVV10 (1.4% of their mean size), by 0.009 eV or less in HSE06-D3(BJ) and RPBE (under 1%), and by 0.031 eV in rev-vdW-DF2 (3%). In the 38 quickest of 64 cases that were repeated whole, r²SCAN+rVV10's values differed by a median 0.013 eV (1%). But three of those searches ended with another path or site, and had values up to fourfold, or 1.5 eV, apart. RPBE has no dispersion term, so can put a state that dispersion binds, as it does a large adsorbed molecule, far too high. The methods' agreement is therefore also counted without it."}, {"for": ["amorphous InGaZnO₄ with 6.9 OH per nm²", "hydroxylated monoclinic HfO₂(-111), with 2.3 terminal OH and 2.3 bridging OH per nm²", "hydroxylated α-Al₂O₃(0001), with 15.3 bridging OH per nm²"], "about": "Plane-wave PAW DFT on slabs in VASP 6.6.1, with no zero-point terms. A learned potential proposed the structures, r²SCAN+rVV10 converged them, and any other method is a single point on those. This sort of step missed our check against measurements. Against 4 measured apparent activation energies, of silanes with silica's OH and of water with Al–CH₃, with zero-point terms added, r²SCAN+rVV10 was off by 0.27 eV on average (31% of their mean size), and too low in 2. On the same structures the error was 0.26 eV (30%) in HSE06-D3(BJ), 0.28 eV (33%) in rev-vdW-DF2, 0.48 eV (56%) in RPBE. Of 5 differences over 0.3 eV between those cases, r²SCAN+rVV10 had the right sign in 3, and was off by 0.45 eV (55%) on average. One reference was measured in supercritical CO₂, and one is our slope through two measured rates. No barrier of a metal precursor, or on a nitride, was checked. As a rough test of energies, one molecule's ligand exchanges in r²SCAN+rVV10 released this share of a whole cycle's measured heat, which includes the film's condensation: 72% for Al₂O₃. These checks, and any counts of repeated searches, are from calculations in our DFT code, another code. On our DFT code's structures for 81 cases, VASP's barriers and energies differed from that code's by a mean 0.016 eV in r²SCAN+rVV10 (1.4% of their mean size), by 0.009 eV or less in HSE06-D3(BJ) and RPBE (under 1%), and by 0.031 eV in rev-vdW-DF2 (3%). In the 38 quickest of 64 cases that were repeated whole, r²SCAN+rVV10's values differed by a median 0.013 eV (1%). But three of those searches ended with another path or site, and had values up to fourfold, or 1.5 eV, apart. RPBE has no dispersion term, so can put a state that dispersion binds, as it does a large adsorbed molecule, far too high. The methods' agreement is therefore also counted without it."}, {"for": ["β-Si₃N₄(0001) with 6.0 NH₂ and 6.0 NH per nm²"], "about": "Plane-wave PAW DFT on slabs in VASP 6.6.1, with no zero-point terms. A learned potential proposed the structures, r²SCAN+rVV10 converged them, and any other method is a single point on those. This sort of step missed our check against measurements. Against 4 measured apparent activation energies, of silanes with silica's OH and of water with Al–CH₃, with zero-point terms added, r²SCAN+rVV10 was off by 0.27 eV on average (31% of their mean size), and too low in 2. On the same structures the error was 0.26 eV (30%) in HSE06-D3(BJ), 0.28 eV (33%) in rev-vdW-DF2, 0.48 eV (56%) in RPBE. Of 5 differences over 0.3 eV between those cases, r²SCAN+rVV10 had the right sign in 3, and was off by 0.45 eV (55%) on average. One reference was measured in supercritical CO₂, and one is our slope through two measured rates. No barrier of a metal precursor, or on a nitride, was checked. As a rough test of energies, one molecule's ligand exchanges in r²SCAN+rVV10 released this share of a whole cycle's measured heat, which includes the film's condensation: 72% for Al₂O₃. These checks, and any counts of repeated searches, are from calculations in our DFT code, another code. On our DFT code's structures for 81 cases, VASP's barriers and energies differed from that code's by a mean 0.016 eV in r²SCAN+rVV10 (1.4% of their mean size), by 0.009 eV or less in HSE06-D3(BJ) and RPBE (under 1%), and by 0.031 eV in rev-vdW-DF2 (3%). In the 38 quickest of 64 cases that were repeated whole, r²SCAN+rVV10's values differed by a median 0.013 eV (1%). But three of those searches ended with another path or site, and had values up to fourfold, or 1.5 eV, apart. RPBE has no dispersion term, so can put a state that dispersion binds, as it does a large adsorbed molecule, far too high. The methods' agreement is therefore also counted without it. A value “on a cluster” is a hybrid's on the slab, corrected to the named method on a cluster that is cut from it, and so isn't independent of that hybrid's."}], "members": [{"member": "Si(100)-(2×1), with one H on each dimer atom", "note": "Its own record lists a doubt.", "r²SCAN+rVV10": -1.08, "HSE06-D3(BJ)": -1.35, "rev-vdW-DF2": -1.12, "RPBE": -0.09}, {"member": "amorphous InGaZnO₄ with 6.9 OH per nm²", "note": "Its own record lists a doubt. It lies at whichever site of one amorphous patch its own search chose, so a difference from another member can be that of their sites.", "r²SCAN+rVV10": -2.28, "HSE06-D3(BJ)": -2.14, "rev-vdW-DF2": -1.99, "RPBE": -0.61}, {"member": "hydroxylated monoclinic HfO₂(-111), with 2.3 terminal OH and 2.3 bridging OH per nm²", "note": "Its own record lists a doubt.", "r²SCAN+rVV10": -2.89, "HSE06-D3(BJ)": -2.95, "rev-vdW-DF2": -2.49, "RPBE": -0.46}, {"member": "hydroxylated α-Al₂O₃(0001), with 15.3 bridging OH per nm²", "note": "Its own record lists a doubt.", "r²SCAN+rVV10": -1.38, "HSE06-D3(BJ)": -1.5, "rev-vdW-DF2": -1.25, "RPBE": 0.41}, {"member": "β-Si₃N₄(0001) with 6.0 NH₂ and 6.0 NH per nm²", "note": "Its own record lists a doubt.", "r²SCAN+rVV10": -0.72, "HSE06-D3(BJ)": -0.85, "rev-vdW-DF2": -0.58, "RPBE": 0.49, "ωB97M-V on a cluster": -0.8}], "agreement": {"margin": 0.03, "all methods but RPBE and ωB97M-V on a cluster": {"on_each_member's_sign": {"agree": 5, "disagree": 0}, "on_each_pair's_order": {"agree": 10, "disagree": 0}}, "all methods": {"on_each_member's_sign": {"agree": 3, "disagree": 2}, "on_each_pair's_order": {"agree": 8, "disagree": 2}}, "HSE06-D3(BJ) against r²SCAN+rVV10": {"on_each_member's_sign": {"agree": 5, "disagree": 0}, "on_each_pair's_order": {"agree": 10, "disagree": 0}, "mean_difference": -0.088, "mean_absolute_difference_as_percent_of_the_mean_size": 8.6, "mean_absolute_difference_in_changes_between_members_as_percent_of_their_mean_size": 16.1}, "rev-vdW-DF2 against r²SCAN+rVV10": {"on_each_member's_sign": {"agree": 5, "disagree": 0}, "on_each_pair's_order": {"agree": 10, "disagree": 0}, "mean_difference": 0.184, "mean_absolute_difference_as_percent_of_the_mean_size": 12.0, "mean_absolute_difference_in_changes_between_members_as_percent_of_their_mean_size": 18.8}, "RPBE against r²SCAN+rVV10": {"on_each_member's_sign": {"agree": 3, "disagree": 2}, "on_each_pair's_order": {"agree": 8, "disagree": 2}, "mean_difference": 1.62, "mean_absolute_difference_as_percent_of_the_mean_size": 96.9, "mean_absolute_difference_in_changes_between_members_as_percent_of_their_mean_size": 62.5}}}]}